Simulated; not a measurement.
{"series": "B adatoms on faces of W", "what_changes": "the face", "about": "These values are gathered from the members' own records, and the series may have further members that aren't given here. A pair of members is compared in the methods that have both. The methods disagree on it if two put it in opposite orders, each by more than any stated margin, and it's otherwise too close to tell if one is within that margin. Signs are counted likewise. A percentage is null where the mean size is within the margin. Agreement between methods doesn't show that they're right.", "quantities": [{"quantity": "barrier for hopping, in the easiest direction, in eV", "methods_and_checks": ["Plane-wave PAW in the DFT code. Sites and paths were searched on a learned potential that was corrected to each member's first method, and were converged in every semilocal one, while any hybrid's values are single points. A barrier for hopping is the highest saddle on the lowest route that was found from the adatom's lowest site to a copy of it, less that site's energy. On flat faces, mostly of metals, r²SCAN+rVV10's barriers have a median error of 26% against 87 measurements, which misses our mark of 20%."], "members": [{"member": "W(100)", "note": "Its own record lists a doubt.", "r²SCAN+rVV10": 2.223, "PBEsol": 2.127, "RPBE": 2.024}, {"member": "W(110)", "r²SCAN+rVV10": 1.192, "PBEsol": 1.189, "RPBE": 1.122}, {"member": "W(211)", "note": "Its own record lists a doubt.", "PBEsol": 0.983, "r²SCAN+rVV10": 1.003, "RPBE": 0.959}], "agreement": {"margin": 0.02, "all methods": {"on_each_member's_sign": {"agree": 3, "disagree": 0}, "on_each_pair's_order": {"agree": 3, "disagree": 0}}, "PBEsol against r²SCAN+rVV10": {"on_each_member's_sign": {"agree": 3, "disagree": 0}, "on_each_pair's_order": {"agree": 3, "disagree": 0}, "mean_difference": -0.0397, "mean_absolute_difference_as_percent_of_the_mean_size": 2.7, "mean_absolute_difference_in_changes_between_members_as_percent_of_their_mean_size": 7.6}, "RPBE against r²SCAN+rVV10": {"on_each_member's_sign": {"agree": 3, "disagree": 0}, "on_each_pair's_order": {"agree": 3, "disagree": 0}, "mean_difference": -0.104, "mean_absolute_difference_as_percent_of_the_mean_size": 7.1, "mean_absolute_difference_in_changes_between_members_as_percent_of_their_mean_size": 12.7}}}, {"quantity": "barrier for hopping, in any other direction, in eV", "methods_and_checks": ["Plane-wave PAW in the DFT code. Sites and paths were searched on a learned potential that was corrected to each member's first method, and were converged in every semilocal one, while any hybrid's values are single points. A barrier for hopping is the highest saddle on the lowest route that was found from the adatom's lowest site to a copy of it, less that site's energy. On flat faces, mostly of metals, r²SCAN+rVV10's barriers have a median error of 26% against 87 measurements, which misses our mark of 20%."], "members": [{"member": "W(100)", "note": "Its own record lists a doubt.", "r²SCAN+rVV10": 2.256, "PBEsol": 2.135, "RPBE": 2.048}, {"member": "W(211)", "note": "Its own record lists a doubt.", "PBEsol": 1.563, "r²SCAN+rVV10": 1.66, "RPBE": 1.463}], "agreement": {"margin": 0.02, "all methods": {"on_each_member's_sign": {"agree": 2, "disagree": 0}, "on_each_pair's_order": {"agree": 1, "disagree": 0}}, "PBEsol against r²SCAN+rVV10": {"on_each_member's_sign": {"agree": 2, "disagree": 0}, "on_each_pair's_order": {"agree": 1, "disagree": 0}, "mean_difference": -0.109, "mean_absolute_difference_as_percent_of_the_mean_size": 5.6, "mean_absolute_difference_in_changes_between_members_as_percent_of_their_mean_size": 4.0}, "RPBE against r²SCAN+rVV10": {"on_each_member's_sign": {"agree": 2, "disagree": 0}, "on_each_pair's_order": {"agree": 1, "disagree": 0}, "mean_difference": -0.202, "mean_absolute_difference_as_percent_of_the_mean_size": 10.3, "mean_absolute_difference_in_changes_between_members_as_percent_of_their_mean_size": 1.8}}}, {"quantity": "adsorption energy, in eV", "methods_and_checks": ["Plane-wave PAW in the DFT code. Sites and paths were searched on a learned potential that was corrected to each member's first method, and were converged in every semilocal one, while any hybrid's values are single points. An adsorption energy is from the clean slab and the free atom, and is negative where the atom binds. Against 26 measured adsorption energies of metal atoms, nearly all on metals, r²SCAN+rVV10's median error is 26% (0.53 eV; always guessing the measured median gives 15%), and it binds too strongly in 21. That misses our mark of 10%."], "members": [{"member": "W(100)", "note": "Its own record lists a doubt.", "r²SCAN+rVV10": -7.967, "PBEsol": -8.216, "RPBE": -7.296}, {"member": "W(110)", "r²SCAN+rVV10": -6.626, "PBEsol": -6.846, "RPBE": -6.089}, {"member": "W(211)", "note": "Its own record lists a doubt.", "PBEsol": -6.863, "r²SCAN+rVV10": -6.561, "RPBE": -6.007}], "agreement": {"margin": 0.02, "all methods": {"on_each_member's_sign": {"agree": 3, "disagree": 0}, "on_each_pair's_order": {"agree": 2, "disagree": 0, "too_close_to_tell": 1}}, "PBEsol against r²SCAN+rVV10": {"on_each_member's_sign": {"agree": 3, "disagree": 0}, "on_each_pair's_order": {"agree": 2, "disagree": 0, "too_close_to_tell": 1}, "mean_difference": -0.257, "mean_absolute_difference_as_percent_of_the_mean_size": 3.6, "mean_absolute_difference_in_changes_between_members_as_percent_of_their_mean_size": 5.8}, "RPBE against r²SCAN+rVV10": {"on_each_member's_sign": {"agree": 3, "disagree": 0}, "on_each_pair's_order": {"agree": 3, "disagree": 0}, "mean_difference": 0.587, "mean_absolute_difference_as_percent_of_the_mean_size": 8.3, "mean_absolute_difference_in_changes_between_members_as_percent_of_their_mean_size": 9.5}}}]}